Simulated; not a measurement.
{"material": "amorphous SiO₂/largely crystalline HfO₂ with an oxide layer of Zr, at 10.9×10¹⁴ cations/cm²", "family": "thinner and thicker dipole layers between amorphous silica and largely crystalline hafnia", "design": {"dopant": "Zr", "codopant": null, "share": 50, "cations": 12}, "added_cations_1e14_per_cm2": {"Zr": 10.88}, "method": "Learned potentials made this structure. NEP89 quenched the two films, and PET-MAD relaxed them, and then, with every mass set to 25 u, melted the middle of the stack at 5000 K, held it at 3200 K for 4.5 ps, cooled it to 1400 K in 9 ps and then to 100 K, and relaxed it. r²SCAN at 500 eV (PAW, Γ point, dipole correction) then relaxed it for up to 12 steps, towards 0.12 eV/Å. Atoms tagged 0 stayed where the potentials put them, and those tagged 2 moved as one body. The undoped stacks' and crystalline oxides' values were calculated beforehand in the DFT code, with the same PAW files. A threshold shift is the vacuum step of a blank, which is the same stack with a layer of HfO₂, less this stack's. The blank's layer has as many cations as this one. What HSE06 adds to the blank is taken from a blank with eight. No cell was tested for whether bonds still join the silica to the hafnia.", "check_against_measurements": "At this dose the method failed its check. With La, Al and Y, mean shifts from the blank were 0.37 V off, where predicting no shift gives 0.29, though the three came out in the measured order. From the stack with no layer, which wasn't the check's zero, they were 0.20 V off. The measured values were interpolated or scaled from other doses, and the other elements and quantities are unchecked at this one. No measured shift was compared for Zr.", "limits": "There is no silicon channel, gate metal or fixed charge, and the layer was put at the interface by hand. The potentials have no explicit long-range electrostatics. PET-MAD's energies favour large dipoles more than r²SCAN's do, so it probably exaggerates differences between layers. The slab's free faces can set its gap. The melt's height is fixed by an assumed volume for each oxide, which the added thickness mostly repeats.", "note": "This is one small glass. Its step scatters from glass to glass by 0.6 to 1.2 V, depending on the layer, so only the mean of many is a prediction. A state's shares are as the DFT code divides it among the atoms, and another division would give other shares.", "zero_of_the_shifts": "The blank only adds HfO₂ to HfO₂, which should shift nothing, yet its vacuum step lies 0.41 ± 0.05 V from that of the stack with no layer, for an unknown cause. So the zero of these shifts is unsure by about that much, and those from the blank were mostly more negative than the measured ones. This layer's mean shift is negative from the blank and positive from the stack with no layer, so the calculation doesn't show which way it moves a threshold.", "threshold_shift_of_all_cells_V": {"mean": -0.118, "standard_error": 0.066, "cells": 128, "mean_from_the_stack_with_no_layer": 0.292}, "r2SCAN": {"vacuum_step_hafnia_less_silica_eV": -2.099, "slab_gap_eV": 4.065, "highest_filled_state_shares": {"O": 0.95, "Si": 0.02, "Hf": 0.0, "Zr": 0.02}, "lowest_empty_state_shares": {"O": 0.4, "Si": 0.0, "Hf": 0.59, "Zr": 0.01}, "threshold_shift_V": 0.221, "largest_force_left_eV_per_angstrom": 0.087, "dopants": {"Zr": {"effective_coordination_number": 5.0, "oxygen_bond_angstrom": 2.063, "share_of_its_oxygens_on_Si": 0.22, "share_of_its_oxygens_on_Hf": 0.44}}, "Si_O_Si_bridges": 44, "oxygens_on_one_Si": 8, "O_O_bonds": 0}, "structure_from_the_learned_potentials": {"cell_angstrom": [10.5, 10.5, 31.0], "elements": "O O O O O O Si O O O O Si O Si O O O O O O Si Si O O O Si O O Si Si O O Si O O O Si Si O O O Si O Si O Si O O O O O Si Si Si O O Si Si O Si O Si O Si O O O Si O O O Si O O O Hf O O O Hf Hf Hf O O O Hf Hf O O O O O O O O O O O Hf O O Hf O Hf O Hf O O Hf Hf O O Hf O O Hf Hf Hf O O O O O Hf Hf Hf O O O O O O Hf O O O Hf Hf O O Hf Hf O O O Zr Zr Zr O Zr O O O O Zr O Zr Zr O O O O O O O O O O O O Zr O O O O Zr O Zr Zr Zr", "tags": "100011010110110101000100011010111101001101001011100110001101101100100010121122221211212212122221111112212112212121122112222121111212211211122212111111111111111111111111111111111111", "positions_angstrom": [[5.306, 6.875, 16.173], [0.661, 9.747, 8.396], [6.392, 0.08, 6.131], [7.056, 6.276, 8.021], [9.304, 1.441, 12.032], [6.636, 4.509, 10.001], [3.548, 4.322, 8.643], [1.17, 0.454, 12.907], [1.014, 5.761, 5.773], [1.785, 9.106, 10.774], [5.571, 8.102, 13.335], [2.032, 4.522, 6.072], [3.475, 9.592, 12.946], [6.572, 9.455, 10.187], [0.21, 8.219, 6.278], [8.678, 2.252, 9.71], [8.786, 9.761, 7.121], [3.636, 5.422, 9.797], [6.623, 9.384, 8.545], [3.448, 2.837, 9.29], [7.683, 5.137, 8.952], [4.49, 8.55, 12.208], [4.848, 4.446, 7.673], [6.923, 8.059, 6.196], [3.56, 4.6, 5.42], [10.351, 5.938, 9.708], [5.007, 4.696, 11.958], [0.083, 6.417, 8.184], [1.572, 10.226, 9.644], [8.781, 2.547, 8.145], [7.496, 8.388, 11.006], [2.426, 5.02, 12.104], [2.436, 10.473, 13.804], [3.186, 1.147, 14.658], [0.452, 0.403, 6.018], [1.095, 2.829, 12.088], [10.4, 6.648, 6.574], [6.131, 1.59, 6.698], [0.574, 4.562, 10.202], [9.828, 9.157, 11.702], [1.228, 3.154, 5.623], [0.977, 4.403, 11.792], [7.602, 1.926, 7.258], [0.953, 1.858, 6.584], [0.461, 6.991, 10.729], [5.069, 4.354, 6.067], [8.767, 5.839, 9.934], [5.106, 9.269, 10.87], [6.952, 2.676, 11.774], [2.431, 1.623, 7.193], [10.278, 2.245, 7.638], [0.44, 1.407, 11.821], [7.995, 1.67, 11.045], [3.51, 1.493, 8.386], [5.62, 2.829, 5.746], [5.017, 1.381, 7.852], [8.372, 8.802, 12.332], [6.54, 4.266, 11.626], [8.871, 6.285, 6.088], [3.756, 5.579, 11.411], [0.775, 0.965, 10.31], [7.275, 6.494, 6.429], [8.51, 7.633, 13.491], [0.688, 8.275, 11.638], [2.263, 4.556, 7.684], [8.531, 4.134, 8.013], [7.157, 0.413, 10.542], [10.399, 9.663, 6.95], [6.222, 5.468, 5.674], [3.064, 0.186, 9.195], [1.056, 7.912, 13.154], [7.186, 9.444, 7.01], [8.156, 2.27, 19.523], [4.038, 10.295, 25.568], [4.084, 9.262, 21.287], [9.276, 8.177, 21.364], [9.275, 2.649, 23.566], [7.535, 7.855, 25.522], [7.541, 10.298, 25.57], [5.786, 3.896, 25.15], [5.936, 2.782, 21.506], [7.537, 1.238, 24.045], [9.362, 4.638, 20.008], [7.56, 1.448, 21.861], [4.036, 2.602, 25.517], [0.842, 0.414, 19.663], [4.041, 6.483, 24.044], [9.288, 0.119, 23.756], [0.674, 5.807, 18.367], [4.035, 5.046, 25.576], [0.666, 9.225, 20.995], [2.281, 2.642, 23.565], [0.541, 5.042, 25.58], [9.283, 7.896, 23.565], [5.79, 0.12, 23.753], [7.587, 4.05, 21.665], [2.613, 1.47, 19.795], [6.4, 1.134, 14.908], [2.139, 2.638, 21.425], [7.562, 6.812, 21.932], [0.537, 3.963, 21.836], [5.79, 9.148, 25.142], [5.784, 2.646, 23.562], [4.066, 5.91, 19.785], [7.536, 5.047, 25.58], [9.314, 2.903, 21.299], [2.624, 4.329, 20.288], [0.531, 2.6, 25.521], [9.285, 3.897, 25.155], [5.759, 8.171, 21.519], [5.789, 5.367, 23.76], [5.433, 4.335, 20.292], [7.538, 6.486, 24.05], [4.065, 6.718, 21.88], [6.77, 9.597, 18.512], [2.292, 9.144, 25.143], [0.542, 6.48, 24.048], [7.358, 0.433, 19.932], [3.85, 7.46, 18.354], [2.297, 7.892, 23.558], [7.53, 2.604, 25.523], [4.045, 7.853, 25.516], [9.289, 5.37, 23.768], [2.403, 8.259, 21.541], [4.037, 1.234, 24.043], [0.727, 5.39, 20.419], [0.4, 6.783, 21.904], [7.473, 9.323, 21.27], [0.549, 1.323, 21.855], [0.546, 7.851, 25.514], [7.391, 5.469, 18.133], [2.289, 5.364, 23.758], [9.289, 9.149, 25.148], [8.91, 2.784, 14.412], [8.979, 7.12, 19.774], [0.539, 10.291, 25.573], [7.504, 5.548, 20.235], [5.35, 8.498, 17.446], [1.853, 9.528, 18.406], [2.286, 0.116, 23.754], [0.537, 1.232, 24.047], [2.287, 3.896, 25.15], [5.875, 6.981, 19.912], [5.79, 7.895, 23.558], [9.566, 3.971, 16.968], [0.246, 8.007, 14.971], [8.91, 4.715, 14.081], [9.488, 2.308, 17.943], [1.701, 9.763, 15.099], [6.787, 7.346, 14.657], [0.606, 1.034, 17.57], [7.175, 8.563, 16.234], [1.859, 7.36, 16.023], [3.328, 2.027, 17.142], [8.3, 0.887, 14.579], [5.606, 1.553, 19.876], [1.756, 7.535, 17.908], [4.277, 2.774, 18.736], [10.082, 8.016, 17.315], [7.361, 5.508, 15.364], [9.487, 9.69, 15.328], [9.831, 6.19, 15.432], [7.488, 5.037, 12.666], [0.15, 2.388, 19.69], [10.385, 4.998, 12.802], [2.197, 6.922, 20.066], [7.787, 10.078, 13.12], [4.037, 2.096, 21.984], [8.419, 1.006, 16.784], [9.279, 10.326, 19.256], [2.361, 0.279, 16.756], [4.238, 9.923, 16.803], [3.823, 7.157, 11.728], [4.2, 4.784, 18.085], [5.006, 3.948, 15.111], [4.852, 2.082, 15.565], [5.758, 2.838, 17.361], [5.803, 4.913, 16.661], [8.699, 9.533, 17.262], [9.343, 5.882, 17.423]]}, "structure_after_r2SCAN": {"cell_angstrom": [10.5, 10.5, 31.0], "elements": "O O O O O O Si O O O O Si O Si O O O O O O Si Si O O O Si O O Si Si O O Si O O O Si Si O O O Si O Si O Si O O O O O Si Si Si O O Si Si O Si O Si O Si O O O Si O O O Si O O O Hf O O O Hf Hf Hf O O O Hf Hf O O O O O O O O O O O Hf O O Hf O Hf O Hf O O Hf Hf O O Hf O O Hf Hf Hf O O O O O Hf Hf Hf O O O O O O Hf O O O Hf Hf O O Hf Hf O O O Zr Zr Zr O Zr O O O O Zr O Zr Zr O O O O O O O O O O O O Zr O O O O Zr O Zr Zr Zr", "tags": "100011010110110101000100011010111101001101001011100110001101101100100010121122221211212212122221111112212112212121122112222121111212211211122212111111111111111111111111111111111111", "positions_angstrom": [[5.319, 6.864, 16.048], [0.661, 9.747, 8.396], [6.392, 0.08, 6.131], [7.056, 6.276, 8.021], [9.274, 1.379, 12.018], [6.631, 4.492, 9.981], [3.548, 4.322, 8.643], [1.134, 0.406, 12.878], [1.014, 5.761, 5.773], [1.797, 9.084, 10.734], [5.594, 8.108, 13.265], [2.032, 4.522, 6.072], [3.462, 9.56, 12.893], [6.553, 9.43, 10.168], [0.21, 8.219, 6.278], [8.672, 2.227, 9.706], [8.786, 9.761, 7.121], [3.632, 5.432, 9.787], [6.623, 9.384, 8.545], [3.448, 2.837, 9.29], [7.683, 5.137, 8.952], [4.476, 8.515, 12.164], [4.848, 4.446, 7.673], [6.923, 8.059, 6.196], [3.56, 4.6, 5.42], [10.359, 5.894, 9.687], [4.994, 4.657, 11.933], [0.083, 6.417, 8.184], [1.577, 10.222, 9.628], [8.781, 2.547, 8.145], [7.48, 8.345, 10.951], [2.424, 4.951, 12.082], [2.417, 10.429, 13.741], [3.17, 1.115, 14.575], [0.452, 0.403, 6.018], [1.056, 2.792, 12.096], [10.4, 6.648, 6.574], [6.131, 1.59, 6.698], [0.562, 4.5, 10.166], [9.826, 9.099, 11.602], [1.228, 3.154, 5.623], [0.971, 4.358, 11.754], [7.602, 1.926, 7.258], [0.953, 1.858, 6.584], [0.52, 6.922, 10.705], [5.069, 4.354, 6.067], [8.775, 5.823, 9.939], [5.082, 9.222, 10.824], [6.94, 2.655, 11.752], [2.431, 1.623, 7.193], [10.278, 2.245, 7.638], [0.412, 1.374, 11.8], [7.972, 1.641, 11.021], [3.51, 1.493, 8.386], [5.62, 2.829, 5.746], [5.017, 1.381, 7.852], [8.381, 8.743, 12.255], [6.524, 4.24, 11.595], [8.871, 6.285, 6.088], [3.743, 5.544, 11.401], [0.768, 0.951, 10.296], [7.275, 6.494, 6.429], [8.542, 7.575, 13.408], [0.7, 8.238, 11.568], [2.263, 4.556, 7.684], [8.531, 4.134, 8.013], [7.115, 0.389, 10.551], [10.399, 9.663, 6.95], [6.222, 5.468, 5.674], [3.064, 0.186, 9.195], [1.071, 7.903, 13.088], [7.186, 9.444, 7.01], [8.175, 2.294, 19.359], [4.034, 10.388, 25.405], [4.086, 9.288, 21.072], [9.273, 8.245, 21.194], [9.271, 2.742, 23.403], [7.531, 7.948, 25.359], [7.536, 10.391, 25.408], [5.782, 3.989, 24.987], [5.934, 2.831, 21.348], [7.533, 1.331, 23.882], [9.352, 4.684, 19.856], [7.561, 1.504, 21.703], [4.032, 2.695, 25.354], [0.844, 0.444, 19.527], [4.037, 6.576, 23.881], [9.284, 0.212, 23.594], [0.667, 5.813, 18.235], [4.031, 5.139, 25.413], [0.67, 9.272, 20.875], [2.277, 2.735, 23.402], [0.537, 5.135, 25.417], [9.279, 7.989, 23.402], [5.786, 0.212, 23.59], [7.588, 4.093, 21.507], [2.615, 1.508, 19.641], [6.405, 1.118, 14.796], [2.138, 2.691, 21.264], [7.546, 6.87, 21.776], [0.528, 4.002, 21.682], [5.786, 9.24, 24.98], [5.78, 2.739, 23.399], [4.063, 5.928, 19.623], [7.532, 5.14, 25.417], [9.306, 2.947, 21.126], [2.62, 4.365, 20.146], [0.527, 2.693, 25.358], [9.281, 3.99, 24.992], [5.76, 8.217, 21.344], [5.785, 5.46, 23.597], [5.426, 4.382, 20.162], [7.534, 6.579, 23.887], [4.072, 6.778, 21.726], [6.764, 9.61, 18.405], [2.287, 9.237, 24.98], [0.538, 6.573, 23.885], [7.358, 0.472, 19.779], [3.837, 7.45, 18.206], [2.293, 7.984, 23.395], [7.526, 2.697, 25.36], [4.041, 7.946, 25.353], [9.285, 5.463, 23.605], [2.411, 8.3, 21.366], [4.033, 1.326, 23.88], [0.719, 5.421, 20.275], [0.384, 6.833, 21.746], [7.46, 9.378, 21.132], [0.555, 1.378, 21.698], [0.542, 7.944, 25.352], [7.373, 5.492, 18.012], [2.285, 5.457, 23.595], [9.284, 9.242, 24.985], [8.921, 2.76, 14.335], [8.963, 7.17, 19.628], [0.535, 10.384, 25.41], [7.494, 5.589, 20.093], [5.37, 8.474, 17.347], [1.857, 9.536, 18.313], [2.282, 0.209, 23.591], [0.533, 1.325, 23.884], [2.283, 3.989, 24.987], [5.873, 7.028, 19.735], [5.786, 7.988, 23.395], [9.539, 3.991, 16.824], [0.242, 7.978, 14.878], [8.918, 4.686, 14.012], [9.509, 2.321, 17.779], [1.71, 9.717, 15.044], [6.808, 7.33, 14.566], [0.622, 1.038, 17.44], [7.199, 8.538, 16.151], [1.848, 7.295, 15.912], [3.347, 2.024, 17.002], [8.309, 0.858, 14.464], [5.615, 1.596, 19.731], [1.744, 7.535, 17.778], [4.274, 2.778, 18.594], [10.097, 8.019, 17.211], [7.376, 5.487, 15.29], [9.494, 9.676, 15.237], [9.824, 6.184, 15.337], [7.47, 5.025, 12.626], [0.16, 2.435, 19.532], [10.38, 4.985, 12.743], [2.192, 6.934, 19.925], [7.791, 10.002, 13.061], [4.035, 2.139, 21.826], [8.422, 0.994, 16.676], [9.286, 10.343, 19.144], [2.387, 0.271, 16.659], [4.254, 9.897, 16.726], [3.798, 7.115, 11.743], [4.196, 4.78, 17.947], [5.005, 3.942, 14.969], [4.853, 2.078, 15.426], [5.765, 2.839, 17.215], [5.802, 4.901, 16.517], [8.708, 9.524, 17.155], [9.325, 5.888, 17.308]]}, "run_times": ["melt and quench of 2 cells with the learned potential PET-MAD, 64 runs (180 atoms): 3,702 to 5,894 s each on 4 vCPUs (AMD EPYC, Intel Xeon).", "r²SCAN relaxation, 128 runs (180 atoms): 91 to 1,520 s each on 16 vCPUs (AMD EPYC, Intel Xeon).", "HSE06 single point, 4 runs (180 atoms): 464 to 622 s each on 16 vCPUs (AMD EPYC)."]}